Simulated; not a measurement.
{"material": "amorphous Si₄₆Al₃₁Mg₂₃ oxide", "family": "silicate glasses and oxynitrides", "design": {"base": "Si", "second": "Al", "second_percent": 31, "third": "Mg", "third_percent": 23, "fourth": null, "fourth_percent": 0, "nitrogen": 0}, "nominal_atomic_percent": {"Al": 11.85, "Mg": 8.8, "O": 61.76, "Si": 17.59}, "method": "One cell of this glass, which learned potentials quenched from the melt and DFT then relaxed. One cell's values scatter about the glass's. Springs kept the hot anions from pairing. So fast a quench leaves more disorder than a real glass has, and the composition may really crystallise or unmix. VASP then calculated the cells in r²SCAN+rVV10 at one k-point, without spin. A learned potential proposes how the ions follow a strain or a field, and directions in which it slides are pinned. That can leave one cell's modulus a fifth too high. The moduli are Voigt's averages, an upper bound. Neighbours are counted within 1.32 times the cation's usual distance to its three nearest anions, and their means are over the cations. The mean bond length averages each kind of bond's median. The formation energy is from the elements' crystals and molecules, with no correction. The electrons' responses are plain r²SCAN's. The spectrum is of independent electrons on a finer mesh, with the empty bands raised by HSE06's shift. Tauc's line is fitted where α is 30,000 to 200,000 per cm, and no gap is given where it ends well below the cells' lowest transitions. The index is at 633 nm, from ε∞ in a finite field, with that spectrum's dispersion.", "check_against_measurements": {"summary": "Against measurements on dense films and bulk glasses of oxides and oxynitrides, this method's mean error, and its root-mean-square error in a change, were: density 1% low and 5% (45 cases); Young's modulus 18% low and 21% (29 cases); index 1% high and 3% (34 cases); dielectric constant κ 3% low and 37% (76 cases); Tauc gap 13% low and 23% (31 cases, and 1 with no value). Over amorphous materials of all sorts, they were 1% high and 2% for 50 bond lengths, and 1% high and 13% for 53 coordination numbers. No formation energy or thermal conductivity was compared.", "properties": {"density": {"bar": "met", "least_change_taken_as_resolved": "12%"}, "Young's modulus": {"bar": "missed, with an error in a change of 21% (23% among films), against a bar of 11% and 64% for predicting no change", "least_change_taken_as_resolved": "26%"}, "refractive index": {"bar": "missed, with an error in a change of 4.1% among films, against a bar of 3.5% and 19% for predicting no change", "least_change_taken_as_resolved": "7%"}, "dielectric constant κ": {"bar": "missed, with an error in a change of 37% (45% among films), against a bar of 15% and 90% for predicting no change", "least_change_taken_as_resolved": "45%"}, "Tauc gap": {"bar": "missed, with an error in a change of 23%, against a bar of 9% and 39% for predicting no change", "least_change_taken_as_resolved": "26%"}, "mean bond length": {"bar": "missed, with an error in a change of 2.7% among films, against a bar of 2% and 22% for predicting no change", "least_change_taken_as_resolved": "4%"}, "mean coordination number": {"bar": "missed, with an error in a change of 13% (15% among films), against a bar of 10% and 69% for predicting no change", "least_change_taken_as_resolved": "17%"}}}, "atoms_in_the_cell": {"Al": 12, "Mg": 9, "O": 63, "Si": 18}, "density_g_per_cm3": 2.663, "youngs_modulus_gpa": 90.796, "mean_coordination": 4.333, "mean_bond_length_angstrom": 1.797, "formation_energy_ev_per_atom": -3.032, "static_dielectric_constant": 6.164, "refractive_index": 1.569, "tauc_gap_ev": 6.151, "bulk_modulus_gpa": 65.054, "shear_modulus_gpa": 35.82, "electronic_dielectric_constant": 2.429, "hse06_gap_between_levels_at_gamma_ev": 5.553, "failures": [], "structure_from_the_learned_potential": {"cubic_cell_side_angstrom": 10.886, "positions_angstrom": {"Al": [[1.293, 10.521, 1.146], [9.666, 8.892, 2.307], [6.92, 3.98, 8.43], [8.619, 2.31, 10.112], [4.342, 1.753, 6.007], [10.768, 5.9, 8.423], [7.494, 10.037, 1.004], [2.01, 6.614, 4.211], [0.461, 9.48, 7.935], [0.502, 9.593, 4.269], [0.118, 7.098, 6.155], [4.396, 2.958, 3.595]], "Mg": [[5.889, 0.898, 9.842], [0.134, 2.112, 4.424], [8.527, 5.531, 6.119], [0.361, 5.703, 1.297], [4.886, 6.302, 9.418], [0.599, 2.699, 10.156], [3.559, 2.939, 0.3], [5.25, 7.979, 6.194], [3.688, 9.181, 8.649]], "O": [[5.416, 3.926, 7.595], [3.682, 4.759, 10.332], [10.366, 2.647, 6.103], [3.112, 1.658, 7.172], [3.626, 7.221, 4.165], [10.105, 9.941, 9.03], [4.239, 0.159, 9.064], [5.243, 1.963, 0.547], [6.418, 8.252, 4.76], [1.689, 6.573, 10.807], [0.464, 9.569, 2.422], [9.875, 2.331, 8.781], [0.985, 4.702, 9.222], [0.81, 7.859, 4.618], [0.181, 0.575, 0.153], [4.546, 3.506, 5.294], [6.814, 5.622, 9.211], [5.394, 8.043, 2.364], [5.973, 2.65, 3.083], [2.385, 1.94, 9.749], [9.346, 4.773, 2.071], [9.272, 9.562, 0.689], [6.742, 5.182, 5.582], [2.976, 6.124, 8.424], [7.885, 9.961, 6.101], [7.531, 6.461, 3.147], [10.366, 5.571, 6.771], [7.044, 2.596, 9.43], [6.373, 9.653, 10.582], [6.856, 0.434, 1.922], [5.744, 0.769, 6.269], [2.866, 7.875, 1.848], [1.807, 9.301, 10.873], [6.927, 10.544, 8.356], [9.8, 2.264, 2.918], [8.174, 1.503, 6.94], [2.469, 0.63, 1.997], [7.924, 8.024, 9.271], [4.497, 6.042, 6.397], [9.205, 7.565, 5.864], [3.878, 7.846, 10.193], [1.646, 3.034, 3.762], [0.525, 7.628, 7.866], [1.54, 5.531, 2.934], [1.88, 6.106, 5.934], [3.338, 8.23, 6.892], [3.586, 3.753, 2.28], [8.384, 4.002, 7.449], [1.355, 3.868, 1.026], [3.609, 9.754, 3.573], [10.641, 9.678, 6.25], [5.583, 8.278, 8.238], [3.805, 1.374, 4.274], [9.907, 7.144, 1.977], [7.775, 8.844, 2.369], [1.928, 10.414, 8.251], [9.577, 9.492, 4.07], [7.691, 2.828, 1.209], [9.837, 3.086, 0.254], [9.517, 5.98, 9.609], [7.748, 6.425, 0.572], [1.44, 0.181, 4.441], [8.441, 0.605, 10.485]], "Si": [[3.054, 6.658, 6.895], [9.822, 10.624, 10.428], [2.861, 0.896, 8.58], [9.216, 3.13, 1.764], [9.318, 2.623, 7.26], [2.607, 7.955, 0.262], [2.334, 5.401, 9.768], [8.042, 6.519, 9.864], [2.809, 0.296, 3.539], [8.565, 6.196, 1.949], [6.703, 9.087, 9.092], [3.934, 8.273, 2.994], [7.153, 0.305, 6.857], [6.382, 1.946, 1.716], [1.971, 3.96, 2.537], [5.387, 4.659, 6.159], [6.75, 7.916, 3.269], [9.168, 9.162, 5.628]]}}, "structure_relaxed_by_dft": {"cubic_cell_side_angstrom": 10.864, "positions_angstrom": {"Al": [[1.294, 10.506, 1.132], [9.654, 8.874, 2.29], [6.907, 3.971, 8.418], [8.585, 2.313, 10.14], [4.324, 1.764, 5.991], [10.745, 5.882, 8.401], [7.495, 10.029, 0.992], [2.003, 6.595, 4.19], [0.458, 9.462, 7.909], [0.499, 9.577, 4.256], [0.111, 7.087, 6.133], [4.37, 2.956, 3.583]], "Mg": [[5.879, 0.892, 9.825], [0.175, 2.103, 4.441], [8.509, 5.518, 6.098], [0.347, 5.687, 1.274], [4.876, 6.28, 9.402], [0.593, 2.685, 10.146], [3.564, 2.932, 0.291], [5.242, 7.962, 6.186], [3.683, 9.164, 8.623]], "O": [[5.403, 3.906, 7.581], [3.681, 4.742, 10.294], [10.377, 2.619, 6.125], [3.089, 1.666, 7.151], [3.628, 7.179, 4.149], [10.069, 9.942, 8.982], [4.234, 0.162, 9.035], [5.236, 1.936, 0.559], [6.397, 8.268, 4.746], [1.682, 6.552, 10.782], [0.465, 9.567, 2.412], [9.839, 2.312, 8.8], [0.976, 4.68, 9.193], [0.807, 7.84, 4.594], [0.176, 0.584, 0.147], [4.524, 3.506, 5.279], [6.801, 5.613, 9.187], [5.385, 8.027, 2.343], [5.958, 2.645, 3.093], [2.383, 1.937, 9.734], [9.317, 4.762, 2.094], [9.267, 9.521, 0.665], [6.726, 5.178, 5.576], [2.953, 6.127, 8.405], [7.871, 9.96, 6.076], [7.512, 6.454, 3.161], [10.344, 5.558, 6.748], [7.022, 2.598, 9.431], [6.358, 9.636, 10.561], [6.854, 0.416, 1.955], [5.72, 0.777, 6.261], [2.848, 7.859, 1.844], [1.784, 9.279, 10.834], [6.925, 10.528, 8.339], [9.794, 2.259, 2.95], [8.148, 1.522, 6.934], [2.485, 0.62, 1.982], [7.916, 8.011, 9.249], [4.484, 6.031, 6.395], [9.171, 7.545, 5.844], [3.876, 7.832, 10.172], [1.683, 3.015, 3.741], [0.518, 7.615, 7.848], [1.52, 5.515, 2.917], [1.869, 6.086, 5.91], [3.322, 8.224, 6.868], [3.593, 3.767, 2.254], [8.38, 4.002, 7.452], [1.36, 3.859, 1.004], [3.602, 9.721, 3.581], [10.625, 9.646, 6.221], [5.571, 8.268, 8.212], [3.806, 1.367, 4.265], [9.894, 7.125, 1.971], [7.771, 8.825, 2.35], [1.922, 10.395, 8.231], [9.553, 9.467, 4.046], [7.684, 2.797, 1.214], [9.823, 3.088, 0.281], [9.506, 5.964, 9.601], [7.727, 6.407, 0.577], [1.438, 0.187, 4.43], [8.406, 0.598, 10.495]], "Si": [[3.035, 6.649, 6.875], [9.798, 10.602, 10.393], [2.851, 0.897, 8.558], [9.203, 3.12, 1.791], [9.309, 2.616, 7.27], [2.595, 7.937, 0.255], [2.325, 5.38, 9.739], [8.028, 6.506, 9.849], [2.812, 0.29, 3.532], [8.543, 6.187, 1.96], [6.69, 9.073, 9.071], [3.927, 8.247, 2.986], [7.136, 0.32, 6.84], [6.368, 1.924, 1.735], [1.976, 3.956, 2.514], [5.366, 4.649, 6.148], [6.737, 7.916, 3.257], [9.14, 9.144, 5.603]]}}, "run_times": ["melt and quench on the learned potential PET-MAD-S 1.6, 6 runs (99 to 102 atoms): 4,130 to 5,394 s each on 4 vCPUs (AMD EPYC).", "r²SCAN+rVV10 relaxation in VASP, 6 runs (99 to 102 atoms): 166 to 466 s each on 16 vCPUs (AMD EPYC, Intel Xeon).", "r²SCAN response to a field in VASP, 4 runs (102 atoms): 457 to 786 s each on 16 vCPUs (AMD EPYC, Intel Xeon).", "r²SCAN+rVV10 force constants in VASP, 4 runs (102 atoms): 390 to 829 s each on 16 vCPUs (AMD EPYC).", "r²SCAN+rVV10 elastic constants in VASP, 6 runs (99 to 102 atoms): 597 to 919 s each on 16 vCPUs (AMD EPYC, Intel Xeon).", "HSE06 levels in VASP, 4 runs (102 atoms): 93 to 124 s each on 16 vCPUs (Intel Xeon).", "r²SCAN optical spectrum in VASP, 4 runs (102 atoms): 310 to 708 s each on 16 vCPUs (AMD EPYC, Intel Xeon)."]}